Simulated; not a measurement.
{"formula": "K4UO5", "space_group": "P-1", "property": "refractive index and optical absorption", "method": {"name": "r²SCAN by independent particles, moved to HSE06's gap, without excitons, local fields, phonons or spin–orbit coupling", "program": "dft", "known_error": "In our tests on 54 crystals with direct gaps over 1.2 eV, it missed the refractive index measured below the gap by 3% on average, while Abbe numbers were about a quarter too high, and absorption near the edge was often only half the measured."}, "notes": ["The onsets share the error of HSE06's gap. In our three tests on gaps that end in an empty f level, HSE06 without spin–orbit coupling lay 0 to 1.1 eV above the measured optical gap.", "Coordinates of k are in the reciprocal axes of the conventional cell.", "The remaining notes are on the crystal's structure and ground state.", "Where empty 5f levels set the gap, that in r²SCAN can be far narrower than a hybrid functional's, and we haven't tested it against measurement.", "With spin–orbit coupling a gap in r²SCAN is usually too narrow, so it needn't be nearer the real one than the gap without."], "caution": "Some of these results are doubtful; see the notes after them.", "structure": {"cell": {"a": 6.451, "b": 6.474, "c": 9.714, "alpha": 108.86, "beta": 101.41, "gamma": 102.36}, "sites": [["K", "1a", 0, 0, 0], ["K", "1f", 0.5, 0, 0.5], ["K", "2i", 0.0008, 0.1979, 0.4031], ["K", "2i", 0.4813, 0.1963, 0.9034], ["K", "2i", 0.4963, 0.6113, 0.6973], ["U", "2i", 0.0055, 0.5949, 0.1963], ["O", "2i", 0.1814, 0.4305, 0.0352], ["O", "2i", 0.198, 0.2554, 0.6931], ["O", "2i", 0.1984, 0.716, 0.8415], ["O", "2i", 0.2068, 0.9077, 0.2362], ["O", "2i", 0.2113, 0.592, 0.3896]], "relaxed_in": "r²SCAN", "starting_structure": "a calculated one from the Materials Project"}, "values": {"refractive_index_at_long_wavelengths": 1.76, "electronic_permittivity": 3.11, "refractive_index_at_589_nm": 1.8, "refractive_index_at_589_nm_by_polarisation": {"at 34° from a": 1.76, "at 27° from c": 1.81, "at 43° from b": 1.82}, "birefringence_at_long_wavelengths": 0.054, "birefringence_at_589_nm": 0.055, "abbe_number": 31, "onset_of_direct_absorption_at_1_per_μm_eV": 4.6, "onset_above_band_gap_eV": 0.55, "onset_of_direct_absorption_at_10_per_μm_eV": 4.96, "direct_absorption_at_589_nm_per_μm": 0, "efficiency_of_an_ideal_solar_cell_0.5_μm_thick_by_direct_absorption_percent": 0.0}, "ground_state": {"method": "r²SCAN", "program": "dft", "energy_above_hull_meV_per_atom": 0, "magnetic_order": "none"}, "notes_on_the_results": {"notes": ["Every transition is moved up by 1.65 eV, which makes the least direct gap 4.08 eV, as in HSE06. The band gap in HSE06 is 4.05 eV, and without phonons nothing is absorbed between the two.", "The transition across r²SCAN's least direct gap, at the zone-boundary point k = (0.5, 0, −0.5), is forbidden or nearly so: its Kane energy 2|p|²/m is under 0.01 eV. No transition at that point up to 3.0 eV higher has a mean Kane energy of 1 eV.", "Direct absorption that is under 1 per μm, but can still matter in a thick piece, begins at the least direct gap of 4.08 eV.", "Some polarisation reaches 1 per μm at 4.21 eV, but from 4.37 to 4.58 eV none does, and only at 4.80 eV do they all. The first polarisation lies at 18° from c and the last at 8° from c, 18° apart. In between, the strongest absorption falls back to 0.25 per μm, at 4.43 eV.", "Up to 11 eV, the mean ε₂, smoothed, has 6 peaks, of which the lowest in energy and the most prominent are 2.3 at 5.1 eV, 3.0 at 7.8 eV, 3.0 at 8.3 eV and 3.3 at 9.1 eV.", "With an empty 5f shell, the real absorption can begin far under HSE06's gap. UO₃'s begins about 1 eV under it (Wei et al., Chem. Sci. 16, 6744, 2025), and uranyl salts absorb from 2.5 eV (Skrodzki et al., Sci. Rep. 8, 11629, 2018), though our HSE06 gives UO₂F₂ a gap of 5.0 eV. If p, d or f levels of uranium form a band edge, spin–orbit coupling mixes them, which can brighten a weak or forbidden transition, though not one that parity forbids, and can shrink the spread between polarisations. r²SCAN misplaces the f levels of uranium, so the transitions from or to them are unreliable.", "Spin–orbit coupling, which is left out, narrows the least direct gap by 0.29 eV, and may move the onsets by as much.", "A weaker band lies below the main absorption, and the onset at 1 per μm may be either's.", "The remaining notes are on the crystal's structure and ground state.", "Learned potentials relaxed some other structures of this formula and put them higher, and DFT didn't calculate them, so one may still be lower."]}, "run_times": {"this_property": ["HSE06 single point with band energies (20 atoms, 45 k-points, bands at 7 k-points): 2.8 min on 32 vCPUs (AMD EPYC).", "r²SCAN single point with independent-particle optics, 2 runs (20 atoms, 60 k-points): 21 s (1 k-point for the optics, 55 empty bands) and 4.1 min (96 empty bands) on 16 vCPUs (AMD EPYC).", "Together these used 2.7 vCPU-hours."]}}